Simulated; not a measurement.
{"formula": "Y4Co", "space_group": "Fdd2", "property": "plasma frequency and Fermi velocity", "method": {"name": "r²SCAN", "program": "The DFT code and BoltzTraP2 26.3.1", "known_error": "In our tests on 28 metals, its plasma frequencies missed the measured ones by 13% in the median and were mostly too high, most of all in the magnets Fe and FeSn, at 1.7 and 2.6 times the measured."}, "notes": ["BoltzTraP2 interpolated the bands from 343 irreducible k-points. The sums over the Fermi surface are at 300 K, without spin–orbit coupling. The plasma frequency is Drude's, unscreened. All electrons are taken to have one mean free path λ, which isn't calculated. Correlations that make electrons heavier are left out.", "These are the figures of the magnetic order that is given, and can change much with that order.", "The remaining notes are on the crystal's structure and ground state.", "r²SCAN puts the magnetic metals Cr, Fe and Co too low in energy beside many of their compounds, so one that has been made can seem unstable, most of all where that element is among its competing phases."], "caution": "The crystal's structure or ground state is in some doubt; see the notes after the results.", "structure": {"cell": {"a": 12.452, "b": 12.87, "c": 7.355}, "sites": [["Y", "16b", 0.1188, 0.1679, 0], ["Y", "16b", 0.1207, 0.1668, 0.5072], ["Co", "8a", 0, 0, 0.5088]], "relaxed_in": "r²SCAN", "starting_structure": "a calculated one from the Alexandria database"}, "values": {"plasma_frequency_eV": 1.68, "rms_fermi_velocity_1e5_m_per_s": 1.82, "resistivity_times_mean_free_path_1e-16_ohm_m2": 36.1, "lowest_plasma_frequency_eV": 1.39, "highest_plasma_frequency_eV": 2.07, "resistivity_times_mean_free_path_along_best_axis_1e-16_ohm_m2": 27.0, "resistivity_times_mean_free_path_along_worst_axis_1e-16_ohm_m2": 45.0, "spin_polarisation_of_current_percent": 25}, "ground_state": {"method": "r²SCAN", "program": "dft", "energy_above_hull_meV_per_atom": 69, "magnetic_order": "ferromagnetic", "kind_of_order_is_decided_in_this_method": false}, "notes_on_the_results": {"notes": ["The plasma frequency is 2.07 eV along b, 1.49 along c and 1.39 along a, with a root mean square of 1.68.", "The resistivity times λ is 27.0 × 10⁻¹⁶ Ω m² along b, 41.8 along c and 45.0 along a, with a harmonic mean of 36.1.", "The mean plasma frequency is 1.33 eV for the majority spin and 1.03 eV for the minority spin, which add in squares. In these sums the two spins have 0.74 and 0.22 states per eV and atom, with root-mean-square velocities of 1.64 and 2.34 × 10⁵ m/s. With one relaxation time, the current's spin polarisation is 25%, in favour of the majority spin.", "The remaining notes are on the crystal's structure and ground state.", "The magnetic order is undecided, since the lowest states are too close to rank with confidence. DFT often gives a metal weak moments that the real one lacks, so this one's may not be real."]}, "run_times": {"this_property": ["r²SCAN single point with band energies, 5 runs (10 atoms, 7×7×7 k-mesh, spin-polarised): from 56 s (bands at 125 k-points) to 82 s (bands at 320 k-points) on 16 vCPUs (AMD EPYC), summing to 5.7 min.", "BoltzTraP2, band interpolation and Boltzmann transport, 3 runs (10 atoms): from 5 s (15 bands, 125 irreducible k-points) to 6 s (15 bands, 343 irreducible k-points) on 4 vCPUs (AMD EPYC), summing to 17 s.", "Together these used 93 vCPU-minutes."]}}